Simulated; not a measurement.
{"formula": "La2YCo", "space_group": "Pnma", "property": "plasma frequency and Fermi velocity", "method": {"name": "r²SCAN", "program": "The DFT code and BoltzTraP2 26.3.1", "known_error": "In our tests on 28 metals, its plasma frequencies missed the measured ones by 13% in the median and were mostly too high, most of all in the magnets Fe and FeSn, at 1.7 and 2.6 times the measured."}, "notes": ["BoltzTraP2 interpolated the bands from 2534 irreducible k-points. The sums over the Fermi surface are at 300 K, without spin–orbit coupling. The plasma frequency is Drude's, unscreened. All electrons are taken to have one mean free path λ, which isn't calculated. Correlations that make electrons heavier are left out.", "These are the figures of the magnetic order that is given, and can change much with that order.", "The remaining notes are on the crystal's structure and ground state.", "r²SCAN puts the magnetic metals Cr, Fe and Co too low in energy beside many of their compounds, so one that has been made can seem unstable, most of all where that element is among its competing phases.", "r²SCAN can give a metal moments that are too large, or that the real one lacks, and can choose the wrong order."], "caution": "The crystal's structure or ground state is in some doubt; see the notes after the results.", "structure": {"cell": {"a": 7.169, "b": 10.189, "c": 6.334}, "sites": [["La", "8d", 0.1687, 0.0738, 0.1792], ["Y", "4c", 0.0427, 0.25, 0.6621], ["Co", "4c", 0.3766, 0.25, 0.4387]], "relaxed_in": "r²SCAN", "starting_structure": "a calculated one from the Alexandria database"}, "values": {"plasma_frequency_eV": 1.54, "rms_fermi_velocity_1e5_m_per_s": 1.71, "resistivity_times_mean_free_path_1e-16_ohm_m2": 38.5, "lowest_plasma_frequency_eV": 1.5, "highest_plasma_frequency_eV": 1.64, "resistivity_times_mean_free_path_along_best_axis_1e-16_ohm_m2": 35.0, "resistivity_times_mean_free_path_along_worst_axis_1e-16_ohm_m2": 41.2}, "ground_state": {"method": "r²SCAN", "program": "dft", "energy_above_hull_meV_per_atom": 68, "magnetic_order": "antiferromagnetic", "kind_of_order_is_decided_in_this_method": false}, "notes_on_the_results": {"notes": ["The plasma frequency is 1.64 eV along b, 1.50 along a and 1.50 along c, with a root mean square of 1.54. On their own k-mesh, these sums have 0.90 states per eV and atom at the Fermi level.", "The resistivity times λ is 35.0 × 10⁻¹⁶ Ω m² along b, 39.8 along a and 41.2 along c, with a harmonic mean of 38.5.", "The remaining notes are on the crystal's structure and ground state.", "The magnetic order is undecided, since the lowest states are too close to rank with confidence."]}, "run_times": {"this_property": ["r²SCAN single point with band energies, 16 runs (16 atoms, 192 k-points, spin-polarised): from 2.1 min (bands at 143 k-points) to 3.9 min (bands at 423 k-points) on 16 vCPUs, summing to 44 min.", "BoltzTraP2, band interpolation and Boltzmann transport, 5 runs (16 atoms, 24 bands): from 4 s (62 irreducible k-points) to 55 s (2,534 irreducible k-points) on 4 vCPUs (AMD EPYC), summing to 84 s.", "Together these used 12 vCPU-hours."]}}